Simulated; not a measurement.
{"formula": "BaAl4O7", "space_group": "Pmn2_1", "property": "elastic stiffness", "method": {"name": "r²SCAN, from the stresses under strains of about 1% with the atoms relaxed, at 0 K", "program": "dft", "known_error": "In our tests of r²SCAN on semiconductors and insulators without moments, the bulk modulus was typically 6% from the measured one (167 crystals), and the shear modulus 4%, mostly too high (57)."}, "notes": ["The constants are the independent ones, in Voigt's notation, with x along a and y in the plane of a and b.", "The first three moduli are a polycrystal's, as Hill's means of Reuss's and Voigt's bounds, and they give the sound speeds and the Debye temperature. The hydrostatic bulk modulus is a single crystal's, in the limit of zero pressure. The minimum conductivity is Cahill's estimate of what vibrations alone would carry in the same solid fully disordered, at high temperature, and isn't the crystal's.", "An elastically stable crystal can still have unstable vibrations.", "The remaining notes are on the crystal's structure and ground state.", "The gap in r²SCAN is typically 20 to 30% too narrow, by our tests."], "caution": "The crystal's structure or ground state is in some doubt; see the notes after the results.", "values": {"bulk_modulus_GPa": 46.9, "shear_modulus_GPa": 40.0, "young_modulus_GPa": 93.4, "poisson_ratio": 0.17, "elastically_stable": true, "elastic_constants_GPa": {"C11": 108, "C12": 22.3, "C13": 12.6, "C22": 106, "C23": 14.9, "C33": 109, "C44": 37.9, "C55": 42.9, "C66": 30.6}, "density_g_per_cm3": 3.66, "hydrostatic_bulk_modulus_GPa": 46.9, "bulk_modulus_bounds_GPa": [46.9, 46.9], "shear_modulus_bounds_GPa": [39.5, 40.5], "universal_anisotropy_index": 0.13, "bulk_over_shear_modulus": 1.17, "young_moduli_along_x_y_z_GPa": [102, 100, 106], "linear_compressibilities_along_x_y_z_per_TPa": [6.97, 6.9, 7.44], "longitudinal_sound_speed_km_per_s": 5.23, "transverse_sound_speed_km_per_s": 3.3, "mean_sound_speed_km_per_s": 3.63, "debye_temperature_K": 455, "minimum_lattice_thermal_conductivity_W_per_m_K": 1.2}, "structure": {"cell": {"a": 12.823, "b": 5.151, "c": 4.902}, "sites": [["Ba", "2a", 0, 0.1774, 0], ["Al", "4b", 0.1188, 0.6794, 0.4802], ["Al", "4b", 0.2495, 0.1781, 0.4708], ["O", "2a", 0, 0.7966, 0.3668], ["O", "4b", 0.1324, 0.735, 0.8288], ["O", "4b", 0.1365, 0.3515, 0.4076], ["O", "4b", 0.2232, 0.8641, 0.3259]], "relaxed_in": "r²SCAN", "starting_structure": "a calculated one from the Alexandria database"}, "ground_state": {"method": "r²SCAN", "program": "dft", "energy_above_hull_meV_per_atom": 38, "magnetic_order": "none"}, "notes_on_the_results": {"notes": ["The remaining notes are on the crystal's structure and ground state.", "Another structure of this formula, one built by analogy with a form of SrAl₄O₇, in space group C2/c, lies 21 meV per atom below the crystal."]}, "run_times": {"this_property": ["r²SCAN relaxation in a fixed cell for the elastic constants, 7 runs (24 atoms, 60 k-points): from 15 s (2 steps) to 32 s (5 steps) on 16 vCPUs (AMD EPYC), summing to 2.9 min."]}}